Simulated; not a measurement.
{"formula": "CsGaZrBr6", "space_group": "P-31c", "property": "Bader charges", "method": {"name": "r²SCAN+rVV10, with Bader's analysis of the density", "program": "our DFT code", "known_error": "In our tests on over 100 crystals, our DFT code's and VASP's mean charges of an element differed by 0.01 e in the median, and by about 0.3 e at most, in perchlorates, where our DFT code's match a calculation with all the electrons."}, "notes": ["A Bader charge is not an oxidation state: in a salt it's usually smaller, and in an alloy it also counts how the atoms share the space.", "Our own script averages the atoms' charges, and gives any maximum of the density on a bond between two like atoms of a non-metal or metalloid to those atoms.", "The remaining notes are on the crystal's structure and ground state.", "The gap of a halide in r²SCAN+rVV10 is typically 25 to 35% too narrow, by our tests."], "values": {"mean_charges_e": {"Cs": 0.88, "Ga": 0.72, "Zr": 2.26, "Br": -0.64}, "mean_basin_volumes_Å3": {"Cs": 40.1, "Ga": 22.7, "Zr": 12.8, "Br": 41.1}}, "structure": {"cell": {"a": 7.474, "c": 14.992}, "sites": [["Cs", "2b", 0, 0, 0], ["Ga", "2c", "1/3", "2/3", 0.25], ["Zr", "2d", "2/3", "1/3", 0.25], ["Br", "12i", 0.0379, 0.3876, 0.6482]], "relaxed_in": "r²SCAN+rVV10", "starting_structure": "a calculated one from the Alexandria database"}, "ground_state": {"method": "r²SCAN+rVV10", "program": "our DFT code", "energy_above_hull_meV_per_atom": 92, "magnetic_order": "none"}, "notes_on_the_results": {"notes": ["The basins leave out 11% of the cell, where the density is under 0.001 electrons per bohr³."]}, "run_times": {"this_property": ["Our DFT code, r²SCAN+rVV10 single point with Bader charges (18 atoms, 75 k-points): 21 s on 16 vCPUs (Intel Xeon)."]}}